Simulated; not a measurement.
{"formula": "Sc3GaTe6", "space_group": "Cmc2_1", "property": "point defect", "of": {"defect": "interstitial Te"}, "method": {"name": "r²SCAN+rVV10 supercell at one k-point, searched from several starting structures in PBEsol, corrected for its size, and set against HSE06's band edges", "program": "VASP 6.6.1, with our DFT code for the band edges and the permittivity, and pydefect 0.10.1 for the correction", "known_error": "This sort of defect wasn't checked systematically, but donors' levels deeper than 0.1 eV were 0.4 eV from measured ones on average, and anion vacancies' 0.6 eV; formation energies were 0.5 eV off for Schottky and Frenkel pairs, nearly all in halides, and a like calculation of neutral oxygen vacancies was 0.8 eV off."}, "notes": ["Charges from 0 to −2 were calculated, in a supercell of 60 atoms whose images lie 11.5 Å apart. There, at one mean-value k-point, away from Γ, VASP relaxed nine defect structures with PBEsol, and then, with r²SCAN+rVV10, the best at each charge that the defect held. A relaxation stops, often at its first step in the second functional, once it is predicted to gain under 4 meV more in the first or 8 meV in the second, and that gain is counted. One that runs out of steps may have up to 50 meV left. The size correction (after Kumagai and Oba) uses a static permittivity of 18 to 20 by axis.", "Only its likeliest places were calculated, so a lower one may have been missed. Only the nearest neighbours are listed, so longer bonds may be left out.", "The remaining notes are on the crystal's structure and ground state.", "Without spin–orbit coupling, a narrow gap in r²SCAN+rVV10 of a compound of Sb, Te, Hg or Tl can be too wide as well as too narrow."], "caution": "Some of these results are doubtful; see the notes after them.", "structure": {"cell": {"a": 11.577, "b": 14.314, "c": 6.951}, "sites": [["Sc", "4a", 0, 0.0924, 0], ["Sc", "8b", 0.1815, 0.4036, 0.11], ["Ga", "4a", 0, 0.2938, 0.6392], ["Te", "4a", 0, 0.2793, 0.267], ["Te", "4a", 0, 0.462, 0.7975], ["Te", "8b", 0.1648, 0.039, 0.3017], ["Te", "8b", 0.1721, 0.225, 0.8374]], "relaxed_in": "r²SCAN+rVV10", "starting_structure": "a calculated one from the Alexandria database"}, "values": {"host_band_gap_eV": 1.05, "stable_charges": [0], "further_charges_may_be_stable": true, "transition_levels": [], "formation_energy_with_fermi_level_at_valence_band_top_eV": {"0": 1.68, "-2": 3.82}, "formation_energy_with_fermi_level_in_mid_gap_eV": 1.68, "growth_for_these_energies": {"favours_the_defect": "most", "chemical_potentials_from_elements_at_0_K_eV": {"Te": -0.01}, "in_equilibrium_with": ["the phases into which the crystal would decompose, in its place", "solid Sc₂Te₃ from the Materials Project", "solid Ga₂Te₅ from the Materials Project"]}, "opposite_growth": {"chemical_potentials_from_elements_at_0_K_eV": {"Te": -0.32}, "in_equilibrium_with": ["the phases into which the crystal would decompose, in its place", "solid Sc₂Te₃ from the Materials Project", "solid GaTe from the Materials Project"], "adds_to_formation_energy_eV": 0.3}}, "ground_state": {"method": "r²SCAN+rVV10", "program": "our DFT code", "energy_above_hull_meV_per_atom": 108, "magnetic_order": "none"}, "notes_on_the_results": {"notes": ["Aligned by the mean electrostatic potential, HSE06's valence-band top lies 0.17 eV below r²SCAN+rVV10's, and its conduction-band bottom 0.23 eV above r²SCAN+rVV10's, whose gap is 0.65 eV with the supercell's settings. These values leave out spin–orbit coupling, which narrows the ground state's gap by 0.07 eV. Unless it is said below, a deep level stays put while those edges move, so its depth changes by that edge's shift.", "The defect is neutral at every Fermi level, with no level in the gap. No negative state was found to be stable in the gap (though the crossing (0/−2) lies only 0.02 eV inside the conduction band).", "At a charge of 0, it has 3 Te at 2.79 to 3.32 Å, 3 Sc at 2.85 to 2.95 Å and 1 Ga at 3.33 Å, and 2 Te atoms have moved 0.8 Å away from it.", "At a charge of −2 it or the atoms near it can rearrange, but the best such structure that was found misses being stable by 0.04 eV where it comes nearest: it has 3 Sc at 2.86 to 2.92 Å, 1 Ga at 2.88 Å and 4 Te at 3.00 to 3.45 Å.", "These energies put the crystal 108 meV per atom above its competing phases of other formulas, so it is taken as level with them, which narrows the chemical potentials' range or fixes them. From its element at 0 K, whatever else that would form, it costs 0.02 eV less.", "No run was made at a positive charge, since the search stops where PBEsol shows no level of the defect's own for more holes, so such a state isn't ruled out.", "No growth is in equilibrium with so unstable a crystal. Its own atoms' chemical potentials are on average 0.11 eV higher than those that are used, and one element's may be several times that, which would shift the formation energies, but not the levels."]}, "run_times": {"this_property": ["Our DFT code, r²SCAN single point, 2 runs (20 atoms): 39 s (16 k-points) and 1.7 min (64 k-points) on 4 vCPUs (Intel Xeon).", "Our DFT code, r²SCAN single point with band energies, 2 runs (20 atoms, 48 k-points): 62 s (bands at 20 k-points) and 2.0 min (bands at 67 k-points) on 16 vCPUs (AMD EPYC).", "Our DFT code, r²SCAN single point with band energies, 2 runs (20 atoms): 1.7 min (54 k-points, bands at 4 k-points) and 2.2 min (48 k-points, bands at 7 k-points) on 4 vCPUs (Intel Xeon).", "Our DFT code, HSE06 single point with band energies (20 atoms, 36 k-points, bands at 3 k-points): 5.1 min on 32 vCPUs (Intel Xeon).", "Our DFT code, r²SCAN DFPT Γ-point phonons, permittivity and Born charges with their ground state (20 atoms, 64 k-points, 240-point k-mesh for the field's response in a reduced basis): 1.9 h on 16 vCPUs (AMD EPYC).", "pydefect, finite-size charge corrections, 5 runs: 2 to 3 s each on 4 vCPUs (AMD EPYC), summing to 12 s.", "Its runs, timed or not, include those on the perfect crystal, and any on an element, but not those behind its hull of competing phases."]}}